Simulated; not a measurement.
{"formula": "Fe2Ni", "space_group": "Immm", "property": "magnetocrystalline anisotropy and orbital moments", "method": {"name": "r²SCAN with spin–orbit coupling, in the projected form, by second variation, summed by tetrahedra", "program": "dft", "known_error": "On 20 ferromagnetic metals in our tests, given their measured structures and orders, it had the measured easy direction for 16 and the anisotropy constant within a factor of two for 10, but another order can reverse its sign. r²SCAN has no unique form for spins that can tilt. On 60 random magnets with small cells, in the DFT code but with smearing, older PAW data and coarser k-meshes, the spin–orbit part in its multicollinear form, which we trust less, differed from the projected form's by a median of 21%, and had the other sign for 6. In the projected form, second variation came within 10% of self-consistent runs for 56 of the 58 of those that had both."}, "notes": ["These values belong to the calculated collinear order, which may well not be the real one, and another order would have others.", "The anisotropy field is 2K/M, the magnetic hardness is √(K/μ₀M²), and the bound on the energy product is for a coercivity as large as that field.", "The anisotropy is for 0 K, and includes the dipolar energy. We haven't tested the orbital moments against measurements.", "The remaining notes are on the crystal's structure and ground state.", "r²SCAN puts the magnetic metals Cr, Fe and Co too low in energy beside many of their compounds, so one that has been made can seem unstable, most of all where that element is among its competing phases.", "r²SCAN can give a metal moments that are too large, or that the real one lacks, and can choose the wrong order."], "structure": {"cell": {"a": 2.635, "b": 3.159, "c": 8.328}, "sites": [["Fe", "4i", 0, 0, 0.3348], ["Ni", "2a", 0, 0, 0]], "relaxed_in": "r²SCAN", "starting_structure": "a calculated one from the Alexandria database"}, "values": {"anisotropy_constant_MJ_per_m3": 0.82, "anisotropy_energy_meV_per_magnetic_atom": 0.059, "easy_axis": "a", "hard_axis": "c", "direction_is_clear_of_the_k_point_error": true, "anisotropy_field_T": 0.95, "magnetic_hardness_parameter": 0.47, "bound_on_the_energy_product_kJ_per_m3": 933, "spin_magnetisation_T": 2.18, "orbital_moments_μB": {"spins along a": {"Fe": 0.047, "Ni": 0.053}, "spins along b": {"Fe": 0.048, "Ni": 0.062}}}, "ground_state": {"method": "r²SCAN", "program": "dft", "energy_above_hull_meV_per_atom": 38, "magnetic_order": "ferromagnetic"}, "notes_on_the_results": {"notes": ["Spin–orbit coupling is added to the collinear state by second variation. In r²SCAN the spin moments within atomic spheres are Fe 2.97, Ni 0.88 μB. The magnetic atoms are taken to be those of Fe and Ni.", "The easiest direction is a. Spins along b cost 0.059 meV per magnetic atom more, and along c, the hardest, 0.110. The barrier between the first two is K = 0.82 MJ/m³, to within about 0.02 from the k-points and how they are summed.", "In meV per magnetic atom, the energy along b less that along a is made of +0.055 from spin–orbit coupling in second variation with smearing, −0.002 from removing the smearing and +0.006 from the dipolar fields between the atoms (without a sample's shape). Half the change in each element's spin–orbit energy is Fe +0.021, Ni +0.034. That splits what two elements cause together equally between them, and would add up to the first part if second order were exact.", "Orbital moments are means over a site's atoms, projected on orthogonalised (Löwdin) atomic orbitals, in second variation, and positive where parallel to the atom's spin.", "The dipolar part is summed over the spin density of the run without spin–orbit coupling. It leaves out each atom's field on itself, taking an atom to be all the points that lie nearest to it.", "In its projected form, r²SCAN sees the spin density only along the direction that is being tested, so a tilt of the spins away from that direction has no exchange field.", "The finest k-mesh has 9,000 points. The directions' energies are summed on it by tetrahedra, which have no smearing but converge more slowly with the k-mesh. The density, the spin and orbital moments and the elements' shares have a Gaussian smearing of 0.1 eV. The PAW data and the cutoff, of 561 eV, are the defaults of the DFT code."]}, "run_times": {"this_property": ["r²SCAN single point (3 atoms, 1,125 k-points, spin-polarised): 27 s on 4 vCPUs (Intel Xeon).", "NumPy and SciPy, dipolar sum over the spin density: 3 s on 4 vCPUs (Intel Xeon).", "r²SCAN single point with force-theorem magnetic anisotropy, continued from the converged state (3 atoms, 1,125 k-points, 9,000-point k-mesh for the non-self-consistent bands, spin-polarised): 3.2 min on 4 vCPUs (Intel Xeon).", "Together these used 15 vCPU-minutes."]}}